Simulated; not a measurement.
{"formula": "La3GdO4Br4", "space_group": "P4mm", "property": "magnetic ground state among collinear orders", "method": {"name": "r²SCAN", "program": "dft", "known_error": "On compounds whose moments are Gd's in our tests, it told rightly whether a magnet has a net moment or is an antiferromagnet in 74 of 88, and gave a net moment to 14 of the 68 antiferromagnets. Its competing phases and elements may have used any of our builds. Put on one zero, their energies agreed within 0.13 meV per atom in nine of ten, but about one magnetic run in fifty ended in another state."}, "notes": ["The moments are spins alone, and a site's is that within a sphere whose radius is about 0.4 of its atom's shortest bond.", "The gap in r²SCAN is typically 20 to 30% too narrow, by our tests."], "caution": "Some of these results are doubtful; see the notes after them.", "values": {"magnetic_order": "antiferromagnetic", "kind_of_order_is_decided_in_this_method": true, "net_moment_μB_per_formula_unit": 0.0, "site_moments_μB": {"Gd": [6.87, -6.87]}, "list_of_orders": [{"order": "the ground state's order (spins opposed in all of the Gd–Gd pairs at 4.06 Å and none at 15.96 Å)", "energy_meV_per_magnetic_atom": -1.2}, {"order": "spins opposed in all of the Gd–Gd pairs at 4.06 Å and all at 15.96 Å", "energy_meV_per_magnetic_atom": -1.2}, {"order": "spins opposed in half of the Gd–Gd pairs at 4.06 Å and none at 15.96 Å", "energy_meV_per_magnetic_atom": -0.7}, {"order": "spins opposed in half of the Gd–Gd pairs at 4.06 Å and all at 15.96 Å", "energy_meV_per_magnetic_atom": -0.7}, {"order": "parallel spins", "energy_meV_per_magnetic_atom": 0}]}, "structure": {"cell": {"a": 4.063, "c": 15.961}, "sites": [["La", "1a", 0, 0, 0], ["La", "1a", 0, 0, 0.4912], ["La", "1b", 0.5, 0.5, 0.6459], ["Gd", "1b", 0.5, 0.5, 0.1456], ["O", "2c", 0.5, 0, 0.0772], ["O", "2c", 0.5, 0, 0.5691], ["Br", "1a", 0, 0, 0.2439], ["Br", "1a", 0, 0, 0.7467], ["Br", "1b", 0.5, 0.5, 0.3932], ["Br", "1b", 0.5, 0.5, 0.9015]], "relaxed_in": "r²SCAN", "starting_structure": "a calculated one from the Materials Project"}, "ground_state": {"method": "r²SCAN", "program": "dft", "energy_above_hull_meV_per_atom": 13}, "notes_on_the_results": {"notes": ["By their coarse meshes of k-points, the list's energies can be several meV off.", "Spins are opposed in all of the Gd–Gd pairs at 4.06 Å and in none at 5.75 Å. The spins form alternating (110) layers, 2.9 Å apart.", "This is the lowest state found from six collinear starts. The list's distances and energies, per Gd, are from rougher runs with fewer k-points, on the structure relaxed from parallel spins. With the full k-points, and relaxed only where that promised a gain, this state lies 1.2 meV per Gd below parallel spins. Relaxing this order promised next to no gain, so its structure is the one to which the parallel start relaxed. The list leaves out further states, from 0.0 up."]}}